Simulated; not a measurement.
{"formula": "In2HfI2Br4", "space_group": "C2/m", "property": "electric field gradients and quadrupole couplings", "method": {"name": "r²SCAN+rVV10", "program": "dft", "known_error": "In our tests on 74 crystals, 83 quadrupole couplings of various elements lay typically 10% from the measured ones, and within 25% four times in five, though small ones can be far off."}, "notes": ["The gradients are for atoms at rest. Vzz is the tensor's principal value of largest size. A coupling is the size of eQVzz/h, for the isotope's tabulated quadrupole moment Q (Stone, IAEA, INDC(NDS)-0833, 2021).", "Spin–orbit coupling is left out, which can move the gradients at and beside In, Hf and I. In our tests it moved some heavy elements' by next to nothing, and Bi's in Bi₂Se₃ by over half.", "The remaining notes are on the crystal's structure and ground state.", "The gap of a halide in r²SCAN+rVV10 is typically 25 to 35% too narrow, by our tests.", "With spin–orbit coupling a gap in r²SCAN+rVV10 is usually too narrow, so it needn't be nearer the real one than the gap without."], "caution": "Some of these results are doubtful; see the notes after them.", "structure": {"cell": {"a": 13.531, "b": 7.341, "c": 7.408, "beta": 123.75}, "sites": [["In", "4i", 0.2458, 0, 0.7975], ["Hf", "2a", 0, 0, 0], ["I", "4i", 0.2492, 0, 0.3244], ["Br", "8j", 0.0332, 0.2481, 0.7891]], "relaxed_in": "r²SCAN+rVV10", "starting_structure": "a calculated one from the Alexandria database"}, "values": {"sites": {"In": {"Vzz_1e21_V_per_m2": 1.2, "asymmetry": 0.88, "isotope": "115In", "quadrupole_coupling_size_MHz": 22.5, "highest_NQR_line_MHz": 3.5}, "Hf": {"Vzz_1e21_V_per_m2": 11.0, "asymmetry": 0.18, "isotope": "177Hf", "quadrupole_coupling_size_MHz": 897, "highest_NQR_line_MHz": 192}, "I": {"Vzz_1e21_V_per_m2": 15.5, "asymmetry": 0.16, "isotope": "127I", "quadrupole_coupling_size_MHz": 258, "highest_NQR_line_MHz": 76.9}, "Br": {"Vzz_1e21_V_per_m2": 9.53, "asymmetry": 0.25, "Vzz_axis": "towards a neighbouring Hf", "isotope": "79Br", "quadrupole_coupling_size_MHz": 71.2, "highest_NQR_line_MHz": 36.0}}}, "ground_state": {"method": "r²SCAN+rVV10", "program": "dft", "energy_above_hull_meV_per_atom": 13, "magnetic_order": "none"}, "notes_on_the_results": {"notes": ["By Löwdin's projections, Br's p orbital along the axis of Vzz holds 1.72 electrons, and the two across it 1.81 each on average. These counts move charge from anions to cations, so they compare only between sites with like neighbours, and to about 0.03 electron. In our tests an imbalance of under 0.2 electron followed the gradient poorly.", "Where the asymmetry is near 1, Vzz's sign and axis say little."]}, "run_times": {"this_property": ["r²SCAN+rVV10 single point with electric field gradients (9 atoms, 5×5×5 k-mesh): 50 s on 4 vCPUs (Intel Xeon).", "r²SCAN+rVV10 single point (9 atoms, 5×5×5 k-mesh): 53 s on 4 vCPUs (Intel Xeon).", "Together these used 6.9 vCPU-minutes."]}}